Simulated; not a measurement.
{"formula": "Pd2Pt3Zn4", "space_group": "P-3m1", "property": "plasma frequency and Fermi velocity", "method": {"name": "r²SCAN", "program": "The DFT code and BoltzTraP2 26.3.1", "known_error": "In our tests on 28 metals, its plasma frequencies missed the measured ones by 13% in the median and were mostly too high, most of all in the magnets Fe and FeSn, at 1.7 and 2.6 times the measured."}, "notes": ["BoltzTraP2 interpolated the bands from 564 irreducible k-points. The sums over the Fermi surface are at 300 K, without spin–orbit coupling. The plasma frequency is Drude's, unscreened. All electrons are taken to have one mean free path λ, which isn't calculated. Correlations that make electrons heavier are left out."], "structure": {"cell": {"a": 4.283, "c": 8.068}, "sites": [["Pd", "2d", "1/3", "2/3", 0.2133], ["Pt", "1a", 0, 0, 0], ["Pt", "2d", "1/3", "2/3", 0.5784], ["Zn", "2c", 0, 0, 0.3349], ["Zn", "2d", "1/3", "2/3", 0.8923]], "relaxed_in": "r²SCAN", "starting_structure": "a calculated one from the Alexandria database"}, "values": {"plasma_frequency_eV": 5.42, "rms_fermi_velocity_1e5_m_per_s": 8.06, "resistivity_times_mean_free_path_1e-16_ohm_m2": 14.0, "lowest_plasma_frequency_eV": 4.58, "highest_plasma_frequency_eV": 5.8, "resistivity_times_mean_free_path_along_best_axis_1e-16_ohm_m2": 12.5, "resistivity_times_mean_free_path_along_worst_axis_1e-16_ohm_m2": 18.6}, "ground_state": {"method": "r²SCAN", "program": "dft", "energy_above_hull_meV_per_atom": 44, "magnetic_order": "none"}, "notes_on_the_results": {"notes": ["The plasma frequency is 5.80 eV in the ab plane and 4.58 along c, with a root mean square of 5.42. On their own k-mesh, these sums have 0.25 states per eV and atom at the Fermi level.", "The resistivity times λ is 12.5 × 10⁻¹⁶ Ω m² in the ab plane and 18.6 along c, with a harmonic mean of 14.0."]}, "run_times": {"this_property": ["r²SCAN single point with band energies (9 atoms, 405 k-points, bands at 84 k-points): 20 s on 4 vCPUs (AMD EPYC).", "r²SCAN single point with band energies, 4 runs (9 atoms, 405 k-points): from 11 s (bands at 192 k-points) to 15 s (bands at 320 k-points) on 16 vCPUs (AMD EPYC), summing to 51 s.", "BoltzTraP2, band interpolation and Boltzmann transport, 3 runs (9 atoms, 4 bands): from 10 s (84 irreducible k-points) to 14 s (192 irreducible k-points) on 4 vCPUs (AMD EPYC), summing to 35 s.", "Together these used 17 vCPU-minutes."]}}